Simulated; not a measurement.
{"series": "The ions of Cu(OH2)X, in the gas", "what_changes": "the ligand X", "about": "These values are gathered from the members' own records, and the series may have further members that aren't given here. A pair of members is compared in the methods that have both. The methods disagree on it if two put it in opposite orders, each by more than any stated margin, and it's otherwise too close to tell if one is within that margin. Signs are counted likewise. A percentage is null where the mean size is within the margin. Agreement between methods doesn't show that they're right.", "quantities": [{"quantity": "the vertical ionisation energy, in eV", "methods_and_checks": ["Single points in PySCF, in a triple-zeta basis with diffuse functions (quadruple zeta for CCSD(T)), on ωB97X-D3(BJ) structures, with a shared spin–orbit shift and, unless the value is vertical, zero-point energy. A member may never have been made. The check that follows covers only the members that are marked as within it. On 24 measured vertical ionisation energies of transition metals' compounds (d⁰ and d¹⁰ halides and oxides, metallocenes and two carbonyls), ωB97M-V is off by a mean of 0.22 eV (2.3%), which passes the limit of 5% that was set beforehand, as do its trends."], "members": [{"member": "CuCp(OH2) (X = Cp)", "ωB97M-V": 6.99, "PBE0-D3(BJ)": 6.87, "r²SCAN-D4": 6.75, "B2GP-PLYP-D3(BJ)": 6.99, "CCSD(T)": 7.11}, {"member": "CuCl(OH2) (X = Cl)", "note": "ωB97M-V is 0.42 eV from CCSD(T) for this value, so the main value is unsure. The double hybrid lies 0.86 eV outside the other functionals' range for this value. Either side may be wrong, as where one determinant describes a species badly. Its own record has more doubts.", "ωB97M-V": 9.13, "PBE0-D3(BJ)": 8.97, "r²SCAN-D4": 8.83, "B2GP-PLYP-D3(BJ)": 9.99}, {"member": "Cu(acac)(OH2) (X = acac, acetylacetonato)", "note": "The double hybrid lies 0.73 eV outside the other functionals' range for this value. Either side may be wrong, as where one determinant describes a species badly.", "ωB97M-V": 7.41, "PBE0-D3(BJ)": 7.14, "r²SCAN-D4": 6.93, "B2GP-PLYP-D3(BJ)": 8.14}, {"member": "Cu(nacnac)(OH2) (X = nacnac, N,N'-dimethyl-2,4-pentanediiminato)", "note": "In the reference determinant of B2GP-PLYP-D3(BJ), Cu(nacnac)(OH2)⁺ at the neutral's structure is a mixture of spins (⟨S²⟩ is 0.95, against 0.75 for a pure doublet), which makes B2GP-PLYP-D3(BJ) less sure.", "ωB97M-V": 6.27, "PBE0-D3(BJ)": 6.17, "r²SCAN-D4": 6.05, "B2GP-PLYP-D3(BJ)": 6.44}]}, {"quantity": "the adiabatic ionisation energy, in eV", "methods_and_checks": ["Single points in PySCF, in a triple-zeta basis with diffuse functions (quadruple zeta for CCSD(T)), on ωB97X-D3(BJ) structures, with a shared spin–orbit shift and, unless the value is vertical, zero-point energy. A member may never have been made. Each ion has the lowest form that any start reached. Other isomers weren't searched for, and may lie lower. The check that follows covers only the members that are marked as within it. On 23 measured adiabatic ionisation energies of transition metals' compounds (small oxides, carbonyls, Cp compounds and three monofluorides), ωB97M-V is off by a mean of 0.22 eV (2.9%), which passes the limit of 5% that was set beforehand, as do its trends."], "members": [{"member": "CuCp(OH2) (X = Cp)", "note": "CuCp(OH2)⁺ has 1 stretched or broken Cu–C bond (2.97 Å). So this value isn't comparable with an intact ion's.", "ωB97M-V": 6.83, "PBE0-D3(BJ)": 6.68, "r²SCAN-D4": 6.57, "B2GP-PLYP-D3(BJ)": 6.79, "CCSD(T)": 6.96}, {"member": "CuCl(OH2) (X = Cl)", "note": "The double hybrid lies 0.92 eV outside the other functionals' range for this value. Either side may be wrong, as where one determinant describes a species badly.", "ωB97M-V": 9.03, "PBE0-D3(BJ)": 8.87, "r²SCAN-D4": 8.73, "B2GP-PLYP-D3(BJ)": 9.95, "CCSD(T)": 9.27}, {"member": "Cu(acac)(OH2) (X = acac, acetylacetonato)", "note": "The double hybrid lies 0.62 eV outside the other functionals' range for this value. Either side may be wrong, as where one determinant describes a species badly. Cu(acac)(OH2)⁺ keeps 1 imaginary mode, of up to 132i cm⁻¹, which pushing the atoms that way didn't remove.", "ωB97M-V": 6.74, "PBE0-D3(BJ)": 6.51, "r²SCAN-D4": 6.36, "B2GP-PLYP-D3(BJ)": 7.36}, {"member": "Cu(nacnac)(OH2) (X = nacnac, N,N'-dimethyl-2,4-pentanediiminato)", "note": "In the reference determinant of B2GP-PLYP-D3(BJ), Cu(nacnac)(OH2)⁺ is a mixture of spins (⟨S²⟩ is 0.92, against 0.75 for a pure doublet), which makes B2GP-PLYP-D3(BJ) less sure. Cu(nacnac)(OH2)⁺ keeps 1 imaginary mode, of up to 83i cm⁻¹, which pushing the atoms that way didn't remove.", "ωB97M-V": 6.06, "PBE0-D3(BJ)": 6.01, "r²SCAN-D4": 5.96, "B2GP-PLYP-D3(BJ)": 6.23}], "agreement": {"margin": 0.05, "all methods": {"on_each_member's_sign": {"agree": 4, "disagree": 0}, "on_each_pair's_order": {"agree": 5, "disagree": 1}}, "PBE0-D3(BJ) against ωB97M-V": {"on_each_member's_sign": {"agree": 4, "disagree": 0}, "on_each_pair's_order": {"agree": 6, "disagree": 0}, "mean_difference": -0.148, "mean_absolute_difference_as_percent_of_the_mean_size": 2.1, "mean_absolute_difference_in_changes_between_members_as_percent_of_their_mean_size": 6.1}, "r²SCAN-D4 against ωB97M-V": {"on_each_member's_sign": {"agree": 4, "disagree": 0}, "on_each_pair's_order": {"agree": 6, "disagree": 0}, "mean_difference": -0.26, "mean_absolute_difference_as_percent_of_the_mean_size": 3.6, "mean_absolute_difference_in_changes_between_members_as_percent_of_their_mean_size": 9.8}, "B2GP-PLYP-D3(BJ) against ωB97M-V": {"on_each_member's_sign": {"agree": 4, "disagree": 0}, "on_each_pair's_order": {"agree": 5, "disagree": 1}, "mean_difference": 0.418, "mean_absolute_difference_as_percent_of_the_mean_size": 6.1, "mean_absolute_difference_in_changes_between_members_as_percent_of_their_mean_size": 37.0}, "CCSD(T) against ωB97M-V": {"on_each_member's_sign": {"agree": 2, "disagree": 0}, "on_each_pair's_order": {"agree": 1, "disagree": 0}, "mean_difference": 0.185, "mean_absolute_difference_as_percent_of_the_mean_size": 2.3, "mean_absolute_difference_in_changes_between_members_as_percent_of_their_mean_size": 5.0}}}, {"quantity": "the adiabatic electron affinity, in eV"}, {"quantity": "the peak of the total cross section for ionisation by electrons, in Å²", "methods_and_checks": ["The binary-encounter-Bethe (BEB) model, on PySCF's Hartree–Fock orbitals with its threshold moved to DFT's ionisation energy, or on G₀W₀'s levels from ωB97X-D3(BJ). Both have core potentials beyond Ne. On 1 measured peak cross section of a transition metal's compound, BEB on Hartree–Fock's levels is off by 0.30 Å² (2.0%), but that is too few to judge."], "members": [{"member": "CuCp(OH2) (X = Cp)", "BEB on Hartree–Fock's levels": 16.9, "BEB on G₀W₀'s levels": 19.5}, {"member": "CuCl(OH2) (X = Cl)", "BEB on Hartree–Fock's levels": 9.04, "BEB on G₀W₀'s levels": 9.65}, {"member": "Cu(acac)(OH2) (X = acac, acetylacetonato)", "BEB on Hartree–Fock's levels": 19.1, "BEB on G₀W₀'s levels": 23.1}, {"member": "Cu(nacnac)(OH2) (X = nacnac, N,N'-dimethyl-2,4-pentanediiminato)", "BEB on Hartree–Fock's levels": 26.6, "BEB on G₀W₀'s levels": 32.5}], "agreement": {"BEB on G₀W₀'s levels against BEB on Hartree–Fock's levels": {"on_each_member's_sign": {"agree": 4, "disagree": 0}, "on_each_pair's_order": {"agree": 6, "disagree": 0}, "mean_difference": 3.28, "mean_absolute_difference_as_percent_of_the_mean_size": 18.3, "mean_absolute_difference_in_changes_between_members_as_percent_of_their_mean_size": 31.5}}}, {"quantity": "the mean static electronic polarisability, in Å³", "methods_and_checks": ["ωB97M-V without its VV10 term, in PySCF, with all electrons in x2c-TZVPPall and diffuse functions. The polarisability is the electronic part alone, from the dipole in small static fields. The check that follows covers only the members that are marked as within it. On 16 measured polarisabilities (of hydrides, halides, three metallocenes and OsO4), ωB97M-V is off by a mean of 0.31 Å³ (3.6%), which passes the limit of 6% that was set beforehand, as do its trends."], "members": [{"member": "CuCp(OH2) (X = Cp)", "ωB97M-V": 12.7}, {"member": "CuCl(OH2) (X = Cl)", "ωB97M-V": 6.88}, {"member": "Cu(acac)(OH2) (X = acac, acetylacetonato)", "ωB97M-V": 15.3}, {"member": "Cu(nacnac)(OH2) (X = nacnac, N,N'-dimethyl-2,4-pentanediiminato)", "ωB97M-V": 21.4}]}]}